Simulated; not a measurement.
{"formula": "Ga2GeO4", "space_group": "Ama2", "property": "Seebeck coefficient against doping and temperature", "of": {"carriers": "holes"}, "method": {"name": "Boltzmann equation at a constant relaxation time, on HSE06's bands with spin–orbit coupling, as our own script fitted them to its levels and r²SCAN's", "program": "The DFT code and BoltzTraP2 26.3.1", "known_error": "In our only tests with gaps over 1 eV in r²SCAN, on three oxides and TiCoSb, whose gaps reach 2.2 eV, it fell short of all 14 measured coefficients, typically by a third. Our checks add no k-points between the lines that a note describes, so a value can occasionally be off by several times what they show, above all where many bands cross near an edge, as in a supercell."}, "notes": ["Each mass is that of one parabolic band with as many holes and the same conductivity or Seebeck coefficient.", "The values without an axis are for grains of all orientations side by side.", "While one sign of carrier conducts, the coefficient depends on how the relaxation time changes with energy, and not on its length. The second set of values has scattering in proportion to the density of states, which in doped crystals missed measurements by more, nearly always falling short, and sometimes had the wrong sign.", "Doping only moves the Fermi level in the static crystal's bands, which is crude at 10²¹ per cm³. Phonon drag and polarons are left out, and whether the crystal can be so doped or so heated isn't calculated.", "The remaining notes are on the crystal's structure and ground state.", "The gap in r²SCAN is typically 20 to 30% too narrow, by our tests."], "caution": "Some of these results are doubtful; see the notes after them.", "structure": {"cell": {"a": 8.284, "b": 9.78, "c": 5.077}, "sites": [["Ga", "8c", 0.0505, 0.1667, 0], ["Ge", "4b", 0.25, 0.0807, 0.4879], ["O", "4a", 0, 0, 0.1148], ["O", "4b", 0.25, 0.1902, 0.1768], ["O", "8c", 0.0786, 0.1971, 0.6438]], "relaxed_in": "r²SCAN", "starting_structure": "a guess, made by putting other elements into another crystal's structure, and relaxing or resizing it with learned potentials"}, "values": {"net_doping_per_cm3": [1e+18, 1e+19, 1e+20, 1e+21], "seebeck_coefficient_microvolt_per_K": {"300 K": [697, 499, 304, 125], "600 K": [771, 573, 375, 180], "900 K": [810, 612, 413, 217]}, "seebeck_coefficient_with_scattering_by_density_of_states_microvolt_per_K": {"300 K": [631, 433, 239, 75], "600 K": [731, 532, 336, 151], "900 K": [801, 603, 405, 219]}, "seebeck_coefficient_by_axis_microvolt_per_K": {"a": {"300 K": [714, 516, 324, 177], "600 K": [851, 653, 456, 267], "900 K": [892, 693, 495, 297]}, "b": {"300 K": [691, 493, 297, 114], "600 K": [757, 558, 360, 163], "900 K": [792, 593, 395, 197]}, "c": {"300 K": [700, 502, 306, 126], "600 K": [761, 562, 364, 164], "900 K": [787, 589, 390, 190]}}, "conductivity_over_relaxation_time_1e18_per_ohm_m_s": {"300 K": [0.0095, 0.095, 0.93, 7.7], "600 K": [0.0062, 0.062, 0.61, 5.4], "900 K": [0.0047, 0.047, 0.46, 4.3]}, "conductivity_over_relaxation_time_by_axis_1e18_per_ohm_m_s": {"a": {"300 K": [0.0025, 0.025, 0.25, 2.2], "600 K": [0.0025, 0.025, 0.25, 2.5], "900 K": [0.0028, 0.028, 0.28, 2.9]}, "b": {"300 K": [0.014, 0.14, 1.3, 11], "600 K": [0.0082, 0.082, 0.8, 6.9], "900 K": [0.0057, 0.057, 0.56, 5.0]}, "c": {"300 K": [0.012, 0.12, 1.2, 10], "600 K": [0.008, 0.08, 0.79, 6.9], "900 K": [0.0055, 0.055, 0.55, 4.9]}}, "fermi_level_below_the_valence_band_top_eV": {"300 K": [-0.15, -0.09, -0.03, 0.05], "600 K": [-0.36, -0.24, -0.12, 0.01], "900 K": [-0.59, -0.41, -0.23, -0.04]}, "conductivity_mass_in_electron_masses": {"300 K": [3.0, 3.0, 3.0, 3.7], "600 K": [4.5, 4.5, 4.6, 5.2], "900 K": [6.0, 6.0, 6.1, 6.6]}, "seebeck_mass_in_electron_masses": {"300 K": [4.8, 4.8, 4.9, 4.8], "600 K": [4.3, 4.3, 4.3, 4.0], "900 K": [3.9, 3.9, 3.8, 3.7]}, "highest_power_factor_over_relaxation_time_1e10_W_per_m_K2_s": {"300 K": 13, "600 K": 18, "900 K": 20}, "doping_at_that_power_factor_per_cm3": {"300 K": 6e+20, "600 K": 9e+20, "900 K": 1e+21}, "seebeck_coefficient_at_that_power_factor_microvolt_per_K": {"300 K": 167, "600 K": 189, "900 K": 217}, "gap_of_these_bands_eV": 4.64}, "ground_state": {"method": "r²SCAN", "program": "dft", "energy_above_hull_meV_per_atom": 124, "magnetic_order": "none"}, "notes_on_the_results": {"notes": ["The bands are r²SCAN's, corrected by a fit to HSE06's own levels at 41 k-points. Near the edges the fit misses a point that is left out of it by about 2 meV, on average.", "The bands have a gap of 4.64 eV, against a gap of 3.86 eV in r²SCAN with spin–orbit coupling.", "Within 0.3 eV of their top, the valence bands have maxima at the zone-boundary point k = (0, 0.5, 0.5) (2 valleys), at Γ (one valley, 0.05 eV lower) and at a point near k = (0.5, 0, 0.57) (2 valleys, in one spin–orbit branch, 0.19 eV lower). Here k is in the reciprocal axes of the conventional cell. Valleys with a barrier of under 15 meV between them count as one. Where the coupling parts the spins, a valley that is named for a point may lie beside it. Where two bands cross, the interpolation can make the crossing look like a valley.", "The sums count the calculated bands' states within 1.2 eV of the band edges, with BoltzTraP2's limit on the Fermi function's argument (fd._FD_XMAX) set to 60. For the second set, our script finds the mean squared velocity at each energy in bins of 0.005 meV, on up to eight randomly shifted k-meshes.", "BoltzTraP2 interpolated the bands from 546 k-points that symmetry leaves distinct, and misses further points near the edges by about 1 meV. The crystal's lattice planes lie up to 8.3 Å apart, so each k-point near a band edge was put on a line of 16 across the zone, at right angles to those planes. As a check, the sums were repeated with lines of half as many, and with a Fourier series that is smoother from one line to the next, each time with other random shifts. That changes the given tables of Seebeck coefficients and conductivities by 3% or less, with a coefficient's size taken as at least 86 μV/K and at most 500.", "The highest power factor is sought among the dopings of 10¹⁷ to 10²¹ per cm³ that give the coefficient the carriers' own sign, and leave the Fermi level within 0.5 eV of the gap. At 900 K it is still rising at one of those limits."]}, "run_times": {"this_property": ["r²SCAN+SOC single point with band energies, 6 runs (14 atoms, 48 k-points): from 11 s (bands at 21 k-points) to 36 s (bands at 94 k-points) on 16 vCPUs (AMD EPYC), summing to 2.1 min.", "Gaussian-process model of a hybrid's correction to the bands, 3 runs: 1 to 2 s each on 4 vCPUs (AMD EPYC), summing to 4 s.", "HSE06+SOC single point with band energies, 2 runs (14 atoms, 24 k-points, light settings): 2.0 min (bands at 12 k-points) and 2.3 min (bands at 18 k-points) on 16 vCPUs (AMD EPYC).", "r²SCAN+SOC single point with band energies, 3 runs (14 atoms, 48 k-points): from 54 s (bands at 118 k-points) to 1.7 min (bands at 117 k-points) on 16 vCPUs (Intel Xeon), summing to 3.5 min.", "BoltzTraP2, band interpolation and Boltzmann transport, 3 runs (14 atoms, 10 bands): from 23 s (307 irreducible k-points) to 27 s (546 irreducible k-points) on 4 vCPUs (AMD EPYC), summing to 76 s.", "BoltzTraP2, band interpolation and search for valleys (14 atoms, 10 bands, 199 irreducible k-points): 5 s on 4 vCPUs (AMD EPYC).", "Together these used 2.7 vCPU-hours."]}}